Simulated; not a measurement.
{"formula": "Cu2ZnSiSe4", "space_group": "Pmn2_1", "property": "point defect", "of": {"defect": "Cu vacancy"}, "method": {"name": "r²SCAN supercell at one k-point, searched from several starting structures in PBEsol, corrected for its size, and set against HSE06's band edges, with the energies of the states that are stable or nearly so from a larger supercell of 160 atoms", "program": "VASP 6.6.1, with our DFT code for the band edges and the permittivity, and pydefect 0.10.1 for the correction", "known_error": "This sort of defect wasn't checked systematically, but donors' levels deeper than 0.1 eV were 0.4 eV from measured ones on average, and anion vacancies' 0.6 eV; formation energies were 0.5 eV off for Schottky and Frenkel pairs, nearly all in halides, and a like calculation of neutral oxygen vacancies was 0.8 eV off; those tests had no larger supercell."}, "notes": ["Charges from +1 to −1 were calculated, in a supercell of 64 atoms whose images lie 12.1 Å apart. There, at one mean-value k-point, away from Γ, VASP relaxed six defect structures with PBEsol, and then, with r²SCAN, the best at each charge that the defect held. A relaxation stops, often at its first step in the second functional, once it is predicted to gain under 4 meV more in the first or 8 meV in the second, and that gain is counted. One that runs out of steps may have up to 50 meV left. The size correction (after Kumagai and Oba) uses a static permittivity of 9.5 to 10.4 by axis.", "The remaining notes are on the crystal's structure and ground state.", "r²SCAN puts Cu's and Ag's filled d levels too high, so such a compound's gap is typically 0.6 to 1.1 eV too narrow, and can close."], "caution": "Some of these results are doubtful; see the notes after them.", "values": {"host_band_gap_eV": 1.68, "stable_charges": [0, -1], "transition_levels": [{"charges": "0/-1", "above_valence_band_eV": 0.07, "below_conduction_band_eV": 1.6, "kind": "shallow acceptor"}], "formation_energy_with_fermi_level_at_valence_band_top_eV": {"0": 0.71, "-1": 0.79}, "formation_energy_with_fermi_level_in_mid_gap_eV": -0.05, "growth_for_these_energies": {"favours_the_defect": "most", "chemical_potentials_from_elements_at_0_K_eV": {"Cu": -0.02}, "in_equilibrium_with": ["solid ZnSe from the Materials Project", "solid Cu₃SiSe₄ from OQMD", "solid SiSe₂ (structure by analogy)"]}}, "structure": {"cell": {"a": 7.738, "b": 6.772, "c": 6.452}, "sites": [["Cu", "4b", 0.2478, 0.1732, 0], ["Zn", "2a", 0, 0.3484, 0.4898], ["Si", "2a", 0, 0.6687, 0.9899], ["Se", "2a", 0, 0.3493, 0.8726], ["Se", "2a", 0, 0.6813, 0.3471], ["Se", "4b", 0.2399, 0.8369, 0.8703]], "relaxed_in": "r²SCAN", "starting_structure": "a calculated one from the Materials Project"}, "ground_state": {"method": "r²SCAN", "program": "our DFT code", "energy_above_hull_meV_per_atom": 4, "magnetic_order": "none"}, "notes_on_the_results": {"notes": ["Aligned by the mean electrostatic potential, HSE06's valence-band top lies 0.59 eV below r²SCAN's, and its conduction-band bottom 0.16 eV above r²SCAN's, whose gap is 0.92 eV with the supercell's settings. Unless it is said below, a deep level stays put while those edges move, so its depth changes by that edge's shift.", "With r²SCAN, VASP also relaxed the states that are stable or nearly so in a larger supercell, of 160 atoms whose images lie 15.5 Å apart, and corrected them likewise. That changed their energies by 0.00 eV at −1. The results include those changes, while the structures and any other state's energy are the first cell's. Counting from the valence-band top, the first cell alone gave (0/−1) shallow, about 0.071 eV from the valence-band top by a hydrogen-like model.", "The level (0/−1) is shallow: no deeper state of its hole was found by a search that began in PBEsol, and a hydrogen-like model with a calculated band mass of 0.53 free-electron masses binds it by roughly 0.071 eV.", "At a charge of −1, its 4 nearest Se (at first 2.39 to 2.43 Å away) move about 0.1 Å inwards.", "These energies put the crystal 4 meV per atom above its competing phases of other formulas, which is within the functional's error, so it is taken as level with them, which narrows the chemical potentials' range or fixes them.", "With the Fermi level less than 0.89 eV below the conduction-band bottom its energy is below zero, so it would form until it had pushed the Fermi level back.", "Another form of this crystal is 4 meV per atom lower, so this one may be unstable to a distortion that this supercell can't hold."]}, "run_times": {"this_property": ["Our DFT code, r²SCAN single point (16 atoms, 36 k-points): 20 s on 4 vCPUs (AMD EPYC).", "Our DFT code, HSE06 single point with band energies (16 atoms, 54 k-points, bands at 3 k-points): 4.3 min on 16 vCPUs (AMD EPYC).", "Our DFT code, r²SCAN single point with band energies (16 atoms, 54 k-points, bands at 4 k-points): 31 s on 4 vCPUs (Intel Xeon).", "Our DFT code, r²SCAN DFPT Γ-point phonons, permittivity and Born charges with their ground state (16 atoms, 72 k-points, further k-points of its own for the field's response): 24 min on 4 vCPUs (Intel Xeon Platinum 8259CL).", "pydefect, finite-size charge corrections, 6 runs: 2 to 3 s each on 4 vCPUs (AMD EPYC), summing to 16 s.", "Its runs, timed or not, include those on the perfect crystal, and any on an element, but not those behind its hull of competing phases."]}}